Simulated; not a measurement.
{"material": "amorphous Si₀.₇Hf₀.₃O₂ on GaN", "family": "amorphous insulators on GaN and silicon carbide", "design": {"channel": "GaN", "host": "Si", "guest": "Hf", "share": 0.3, "nitrogen": 0}, "what": "one periodic stack of amorphous Si₀.₇Hf₀.₃O₂ and GaN(0001), with two interfaces", "formula": "Ga120Hf12H18N120O89Si28", "method": "Quenched from the melt with the learned potential PET-MAD, and partly relaxed in r²SCAN with the channel's inner planes held. The barriers use this stack's line-up, HSE06 edges for the channel, and dielectric-dependent PBE0 edges for the vibrating glass. The channel is two mirrored halves, whose backs are capped with hydrogen and face each other across a gap.", "check_against_measurements": {"summary": "Barriers for holes were compared with 18 photoemission values from three groups, mostly of simple oxides on GaN. A change of insulator within one group's values was 0.63 eV off, against 1.03 eV for predicting no change, but among the metal oxides alone it was hardly better than predicting no change. Barriers for electrons failed the same check (1.6 eV off, no better than no change), and oxynitrides, the interface's own dipole and the other properties are unchecked.", "properties": {"barrier for holes": {"bar": "missed, with an error in a change of 0.63 eV, where 0.5 was allowed and predicting no change gives 1.03", "least_change_taken_as_resolved": "0.65 eV"}}, "failed": {"barrier for electrons": "an error in a change of 1.63 eV, against a bar of 0.50 and 1.60 for predicting no change"}}, "caveats": ["The hybrid's gaps of these glasses can miss those of real films by about 2 eV either way. Silica's is 9.9 eV against a measured 8.9 (Afanas'ev and Stesmans, 2000), and MgO's barriers on GaN are 2.3 eV for holes and 0.1 for electrons, against a measured 1.2 and 2.8 (Supardan and colleagues, 2019)."], "caution": "Some of these results are doubtful; see the notes after them.", "against_photoemission": "This very pair wasn't compared. In the check's SiO₂ on GaN, the barrier for holes is within 0.1 eV of the median of 2 series of measurements (whose values span 1.2 eV). This design may miss by another amount.", "quench_ps": 13.8, "barriers_ev": {"electrons": 3.146, "holes": 2.145}, "r2scan_gap_at_one_k_point_ev": 2.286, "largest_force_left_ev_angstrom": 0.244, "structure_from_learned_potential": {"lattice_angstrom": [[9.567, 5.524, 0.0], [-9.567, 5.524, 0.0], [0.0, 0.0, 48.65]], "sites_fractional": [["Ga", 0.9963, 0.5085, 0.5783], ["Ga", 0.1755, 0.8445, 0.5762], ["Ga", 0.0096, 0.0242, 0.5764], ["Ga", 0.1514, 0.319, 0.576], ["Ga", 0.3271, 0.6671, 0.5755], ["Ga", 0.3366, 0.1692, 0.5768], ["Ga", 0.5005, 0.5074, 0.5762], ["Ga", 0.6721, 0.8539, 0.5754], ["Ga", 0.5051, 0.0084, 0.5785], ["Ga", 0.6703, 0.336, 0.5704], ["Ga", 0.8309, 0.6817, 0.5768], ["Ga", 0.8512, 0.1605, 0.5803], ["N", 0.161, 0.6717, 0.5637], ["N", 0.3417, 0.0063, 0.5633], ["N", 0.1807, 0.1733, 0.5609], ["N", 0.3246, 0.4949, 0.5641], ["N", 0.4976, 0.8378, 0.5643], ["N", 0.5032, 0.3384, 0.5643], ["N", 0.6645, 0.6786, 0.5635], ["N", 0.8385, 0.0005, 0.5604], ["N", 0.6768, 0.1712, 0.5645], ["N", 0.8319, 0.5111, 0.564], ["N", 0.0069, 0.8476, 0.5651], ["N", 0.996, 0.3449, 0.5644], ["Ga", 0.1653, 0.6669, 0.5235], ["Ga", 0.3348, 0.0009, 0.5234], ["Ga", 0.1679, 0.1671, 0.5222], ["Ga", 0.3312, 0.4983, 0.5238], ["Ga", 0.4999, 0.8341, 0.5237], ["Ga", 0.4984, 0.3334, 0.523], ["Ga", 0.6667, 0.6688, 0.5234], ["Ga", 0.8342, 0.0003, 0.522], ["Ga", 0.6686, 0.1651, 0.5238], ["Ga", 0.8352, 0.5029, 0.523], ["Ga", 0.0016, 0.8366, 0.5242], ["Ga", 0.9985, 0.3344, 0.5242], ["N", 0.0, 0.5, 0.5102], ["N", 0.1667, 0.8333, 0.5102], ["N", 0.0, 0.0, 0.5102], ["N", 0.1667, 0.3333, 0.5102], ["N", 0.3333, 0.6667, 0.5102], ["N", 0.3333, 0.1667, 0.5102], ["N", 0.5, 0.5, 0.5102], ["N", 0.6667, 0.8333, 0.5102], ["N", 0.5, 0.0, 0.5102], ["N", 0.6667, 0.3333, 0.5102], ["N", 0.8333, 0.6667, 0.5102], ["N", 0.8333, 0.1667, 0.5102], ["Ga", 0.0, 0.5, 0.47], ["Ga", 0.1667, 0.8333, 0.47], ["Ga", 0.0, 0.0, 0.47], ["Ga", 0.1667, 0.3333, 0.47], ["Ga", 0.3333, 0.6667, 0.47], ["Ga", 0.3333, 0.1667, 0.47], ["Ga", 0.5, 0.5, 0.47], ["Ga", 0.6667, 0.8333, 0.47], ["Ga", 0.5, 0.0, 0.47], ["Ga", 0.6667, 0.3333, 0.47], ["Ga", 0.8333, 0.6667, 0.47], ["Ga", 0.8333, 0.1667, 0.47], ["N", 0.1667, 0.6667, 0.4568], ["N", 0.3333, 1.0, 0.4568], ["N", 0.1667, 0.1667, 0.4568], ["N", 0.3333, 0.5, 0.4568], ["N", 0.5, 0.8333, 0.4568], ["N", 0.5, 0.3333, 0.4568], ["N", 0.6667, 0.6667, 0.4568], ["N", 0.8333, 1.0, 0.4568], ["N", 0.6667, 0.1667, 0.4568], ["N", 0.8333, 0.5, 0.4568], ["N", 0.0, 0.8333, 0.4568], ["N", 1.0, 0.3333, 0.4568], ["Ga", 0.1667, 0.6667, 0.4166], ["Ga", 0.3333, 1.0, 0.4166], ["Ga", 0.1667, 0.1667, 0.4166], ["Ga", 0.3333, 0.5, 0.4166], ["Ga", 0.5, 0.8333, 0.4166], ["Ga", 0.5, 0.3333, 0.4166], ["Ga", 0.6667, 0.6667, 0.4166], ["Ga", 0.8333, 1.0, 0.4166], ["Ga", 0.6667, 0.1667, 0.4166], ["Ga", 0.8333, 0.5, 0.4166], ["Ga", 0.0, 0.8333, 0.4166], ["Ga", 1.0, 0.3333, 0.4166], ["N", 0.0, 0.5, 0.4034], ["N", 0.1667, 0.8333, 0.4034], ["N", 0.0, 0.0, 0.4034], ["N", 0.1667, 0.3333, 0.4034], ["N", 0.3333, 0.6667, 0.4034], ["N", 0.3333, 0.1667, 0.4034], ["N", 0.5, 0.5, 0.4034], ["N", 0.6667, 0.8333, 0.4034], ["N", 0.5, 0.0, 0.4034], ["N", 0.6667, 0.3333, 0.4034], ["N", 0.8333, 0.6667, 0.4034], ["N", 0.8333, 0.1667, 0.4034], ["Ga", 0.0, 0.5, 0.3632], ["Ga", 0.1667, 0.8333, 0.3632], ["Ga", 0.0, 0.0, 0.3632], ["Ga", 0.1667, 0.3333, 0.3632], ["Ga", 0.3333, 0.6667, 0.3632], ["Ga", 0.3333, 0.1667, 0.3632], ["Ga", 0.5, 0.5, 0.3632], ["Ga", 0.6667, 0.8333, 0.3632], ["Ga", 0.5, 0.0, 0.3632], ["Ga", 0.6667, 0.3333, 0.3632], ["Ga", 0.8333, 0.6667, 0.3632], ["Ga", 0.8333, 0.1667, 0.3632], ["N", 0.1667, 0.6667, 0.35], ["N", 0.3333, 1.0, 0.35], ["N", 0.1667, 0.1667, 0.35], ["N", 0.3333, 0.5, 0.35], ["N", 0.5, 0.8333, 0.35], ["N", 0.5, 0.3333, 0.35], ["N", 0.6667, 0.6667, 0.35], ["N", 0.8333, 1.0, 0.35], ["N", 0.6667, 0.1667, 0.35], ["N", 0.8333, 0.5, 0.35], ["N", 0.0, 0.8333, 0.35], ["N", 1.0, 0.3333, 0.35], ["H", 0.3333, 1.0, 0.3291], ["H", 0.1667, 0.1667, 0.3291], ["H", 0.3333, 0.5, 0.3291], ["H", 0.5, 0.8333, 0.3291], ["H", 0.6667, 0.6667, 0.3291], ["H", 0.6667, 0.1667, 0.3291], ["H", 0.8333, 0.5, 0.3291], ["H", 0.0, 0.8333, 0.3291], ["H", 1.0, 0.3333, 0.3291], ["Ga", 0.0011, 0.5023, 0.0003], ["Ga", 0.1653, 0.8336, 0.0012], ["Ga", 1.0, 0.9985, 0.9991], ["Ga", 0.163, 0.3343, 0.9987], ["Ga", 0.3281, 0.6642, 0.9998], ["Ga", 0.3327, 0.1653, 0.9994], ["Ga", 0.4993, 0.5016, 0.9971], ["Ga", 0.6666, 0.8312, 0.0067], ["Ga", 0.4998, 0.9952, 0.0025], ["Ga", 0.6667, 0.3301, 0.0011], ["Ga", 0.8343, 0.6629, 0.9974], ["Ga", 0.8296, 0.1652, 0.0011], ["N", 0.1648, 0.6675, 0.0147], ["N", 0.3325, 0.9996, 0.0138], ["N", 0.1662, 0.1664, 0.0123], ["N", 0.3325, 0.4988, 0.012], ["N", 0.4978, 0.8269, 0.0142], ["N", 0.499, 0.3345, 0.0117], ["N", 0.6678, 0.6639, 0.0124], ["N", 0.8347, 0.9977, 0.0139], ["N", 0.6647, 0.1643, 0.0148], ["N", 0.832, 0.4978, 0.0133], ["N", 0.996, 0.8317, 0.0125], ["N", 0.9973, 0.3342, 0.0134], ["Ga", 0.1662, 0.6665, 0.0538], ["Ga", 0.3327, 0.0001, 0.0536], ["Ga", 0.1669, 0.1671, 0.0527], ["Ga", 0.3333, 0.4996, 0.0524], ["Ga", 0.4981, 0.832, 0.0544], ["Ga", 0.4997, 0.3337, 0.0526], ["Ga", 0.667, 0.664, 0.0533], ["Ga", 0.8353, 0.0011, 0.0542], ["Ga", 0.667, 0.1671, 0.0541], ["Ga", 0.8338, 0.5, 0.0531], ["Ga", 0.9989, 0.8328, 0.0529], ["Ga", 0.0004, 0.3343, 0.0532], ["N", 0.0, 0.5, 0.0665], ["N", 0.1667, 0.8333, 0.0665], ["N", 0.0, 0.0, 0.0665], ["N", 0.1667, 0.3333, 0.0665], ["N", 0.3333, 0.6667, 0.0665], ["N", 0.3333, 0.1667, 0.0665], ["N", 0.5, 0.5, 0.0665], ["N", 0.6667, 0.8333, 0.0665], ["N", 0.5, 0.0, 0.0665], ["N", 0.6667, 0.3333, 0.0665], ["N", 0.8333, 0.6667, 0.0665], ["N", 0.8333, 0.1667, 0.0665], ["Ga", 0.0, 0.5, 0.1068], ["Ga", 0.1667, 0.8333, 0.1068], ["Ga", 0.0, 0.0, 0.1068], ["Ga", 0.1667, 0.3333, 0.1068], ["Ga", 0.3333, 0.6667, 0.1068], ["Ga", 0.3333, 0.1667, 0.1068], ["Ga", 0.5, 0.5, 0.1068], ["Ga", 0.6667, 0.8333, 0.1068], ["Ga", 0.5, 0.0, 0.1068], ["Ga", 0.6667, 0.3333, 0.1068], ["Ga", 0.8333, 0.6667, 0.1068], ["Ga", 0.8333, 0.1667, 0.1068], ["N", 0.1667, 0.6667, 0.1199], ["N", 0.3333, 1.0, 0.1199], ["N", 0.1667, 0.1667, 0.1199], ["N", 0.3333, 0.5, 0.1199], ["N", 0.5, 0.8333, 0.1199], ["N", 0.5, 0.3333, 0.1199], ["N", 0.6667, 0.6667, 0.1199], ["N", 0.8333, 1.0, 0.1199], ["N", 0.6667, 0.1667, 0.1199], ["N", 0.8333, 0.5, 0.1199], ["N", 0.0, 0.8333, 0.1199], ["N", 1.0, 0.3333, 0.1199], ["Ga", 0.1667, 0.6667, 0.1602], ["Ga", 0.3333, 1.0, 0.1602], ["Ga", 0.1667, 0.1667, 0.1602], ["Ga", 0.3333, 0.5, 0.1602], ["Ga", 0.5, 0.8333, 0.1602], ["Ga", 0.5, 0.3333, 0.1602], ["Ga", 0.6667, 0.6667, 0.1602], ["Ga", 0.8333, 1.0, 0.1602], ["Ga", 0.6667, 0.1667, 0.1602], ["Ga", 0.8333, 0.5, 0.1602], ["Ga", 0.0, 0.8333, 0.1602], ["Ga", 1.0, 0.3333, 0.1602], ["N", 0.0, 0.5, 0.1733], ["N", 0.1667, 0.8333, 0.1733], ["N", 0.0, 0.0, 0.1733], ["N", 0.1667, 0.3333, 0.1733], ["N", 0.3333, 0.6667, 0.1733], ["N", 0.3333, 0.1667, 0.1733], ["N", 0.5, 0.5, 0.1733], ["N", 0.6667, 0.8333, 0.1733], ["N", 0.5, 0.0, 0.1733], ["N", 0.6667, 0.3333, 0.1733], ["N", 0.8333, 0.6667, 0.1733], ["N", 0.8333, 0.1667, 0.1733], ["Ga", 0.0, 0.5, 0.2135], ["Ga", 0.1667, 0.8333, 0.2135], ["Ga", 0.0, 0.0, 0.2135], ["Ga", 0.1667, 0.3333, 0.2135], ["Ga", 0.3333, 0.6667, 0.2135], ["Ga", 0.3333, 0.1667, 0.2135], ["Ga", 0.5, 0.5, 0.2135], ["Ga", 0.6667, 0.8333, 0.2135], ["Ga", 0.5, 0.0, 0.2135], ["Ga", 0.6667, 0.3333, 0.2135], ["Ga", 0.8333, 0.6667, 0.2135], ["Ga", 0.8333, 0.1667, 0.2135], ["N", 0.1667, 0.6667, 0.2267], ["N", 0.3333, 1.0, 0.2267], ["N", 0.1667, 0.1667, 0.2267], ["N", 0.3333, 0.5, 0.2267], ["N", 0.5, 0.8333, 0.2267], ["N", 0.5, 0.3333, 0.2267], ["N", 0.6667, 0.6667, 0.2267], ["N", 0.8333, 1.0, 0.2267], ["N", 0.6667, 0.1667, 0.2267], ["N", 0.8333, 0.5, 0.2267], ["N", 0.0, 0.8333, 0.2267], ["N", 1.0, 0.3333, 0.2267], ["H", 0.3333, 1.0, 0.2477], ["H", 0.1667, 0.1667, 0.2477], ["H", 0.3333, 0.5, 0.2477], ["H", 0.5, 0.8333, 0.2477], ["H", 0.6667, 0.6667, 0.2477], ["H", 0.6667, 0.1667, 0.2477], ["H", 0.8333, 0.5, 0.2477], ["H", 0.0, 0.8333, 0.2477], ["H", 1.0, 0.3333, 0.2477], ["O", 0.4557, 0.8327, 0.7559], ["O", 0.1758, 0.1775, 0.7549], ["O", 0.5118, 0.2769, 0.6748], ["O", 0.5147, 0.7741, 0.8716], ["Hf", 0.442, 0.8716, 0.8511], ["O", 0.3048, 0.6544, 0.6122], ["O", 0.0142, 0.0087, 0.96], ["O", 0.7862, 0.1556, 0.8149], ["O", 0.8562, 0.6962, 0.7205], ["O", 0.1783, 0.6992, 0.9188], ["O", 0.5149, 0.9911, 0.9658], ["Si", 0.0037, 0.743, 0.7049], ["Si", 0.0663, 0.8584, 0.8083], ["O", 0.5124, 0.5358, 0.9606], ["Si", 0.4859, 0.5906, 0.6912], ["O", 0.1954, 0.8566, 0.6154], ["Hf", 0.5054, 0.1247, 0.9438], ["Si", 0.9608, 0.3416, 0.6937], ["O", 0.0282, 0.1621, 0.8011], ["Hf", 0.1685, 0.017, 0.9351], ["O", 0.6956, 0.5672, 0.7848], ["Si", 0.6486, 0.4305, 0.6763], ["O", 0.7021, 0.8249, 0.7519], ["O", 0.4395, 0.36, 0.7773], ["Hf", 0.9824, 0.17, 0.9424], ["O", 0.7871, 0.2457, 0.628], ["O", 0.6644, 0.3378, 0.8684], ["O", 0.0051, 0.4125, 0.7235], ["O", 0.4205, 0.1832, 0.8833], ["O", 0.5765, 0.0836, 0.8573], ["O", 0.7432, 0.4431, 0.6494], ["O", 0.5559, 0.5566, 0.8648], ["O", 0.3277, 0.0217, 0.6612], ["O", 0.8099, 0.4521, 0.8164], ["O", 0.7724, 0.6708, 0.8309], ["O", 0.9141, 0.4405, 0.9107], ["O", 0.6004, 0.5463, 0.6802], ["Si", 0.5321, 0.5249, 0.9282], ["Si", 0.8375, 0.8344, 0.8387], ["O", 0.156, 0.824, 0.9629], ["O", 0.801, 0.9255, 0.8168], ["Si", 0.0203, 0.5412, 0.7423], ["O", 0.8194, 0.0731, 0.7679], ["O", 0.6818, 0.9916, 0.7189], ["Hf", 0.4718, 0.3545, 0.8597], ["O", 0.4016, 0.7861, 0.8149], ["O", 0.3807, 0.4228, 0.914], ["O", 0.4719, 0.6758, 0.6656], ["Si", 0.8102, 0.5912, 0.8076], ["Si", 0.2351, 0.3268, 0.8979], ["O", 0.0161, 0.172, 0.5994], ["O", 0.3397, 0.144, 0.9609], ["O", 0.6711, 0.3091, 0.9628], ["O", 0.8594, 0.5009, 0.7505], ["O", 0.9258, 0.3391, 0.8624], ["Si", 0.6687, 0.0694, 0.6919], ["Si", 0.7948, 0.9821, 0.7403], ["Hf", 0.9949, 0.7436, 0.6352], ["Si", 0.6111, 0.7063, 0.8796], ["Hf", 0.4369, 0.0213, 0.7442], ["Si", 0.2362, 0.0077, 0.6336], ["O", 0.5221, 0.0466, 0.6159], ["O", 0.7686, 0.8251, 0.8686], ["O", 0.1016, 0.9062, 0.7067], ["Hf", 0.1328, 0.0852, 0.7186], ["O", 0.2251, 0.1854, 0.6837], ["O", 0.1305, 0.3231, 0.9622], ["O", 0.8257, 0.6315, 0.9609], ["Hf", 0.379, 0.5619, 0.6337], ["O", 0.3052, 0.14, 0.6137], ["O", 0.2772, 0.3089, 0.867], ["O", 0.9704, 0.4301, 0.6661], ["O", 0.1258, 0.583, 0.7679], ["Hf", 0.2704, 0.7636, 0.7848], ["Si", 0.764, 0.5343, 0.7297], ["Si", 0.4284, 0.2323, 0.7953], ["O", 0.9307, 0.0199, 0.723], ["O", 0.2144, 0.8659, 0.8117], ["Si", 0.2197, 0.8429, 0.9023], ["O", 0.1368, 0.3982, 0.8978], ["Si", 0.4133, 0.1226, 0.6866], ["O", 0.0616, 0.277, 0.6891], ["O", 0.0914, 0.8743, 0.9056], ["O", 0.5056, 0.5274, 0.6128], ["O", 0.7402, 0.4372, 0.7028], ["Si", 0.5543, 0.5118, 0.768], ["O", 0.5096, 0.6881, 0.7171], ["O", 0.2963, 0.679, 0.9639], ["O", 0.8367, 0.7078, 0.6136], ["O", 0.6032, 0.6776, 0.9126], ["O", 0.798, 0.2239, 0.6938], ["O", 0.9669, 0.6988, 0.7975], ["O", 0.9702, 0.6904, 0.6734], ["O", 0.6579, 0.0171, 0.6604], ["Si", 0.5341, 0.7426, 0.7485], ["O", 0.0163, 0.543, 0.9622], ["Si", 0.5654, 0.1825, 0.8819], ["O", 0.6306, 0.4573, 0.9206], ["Si", 0.8571, 0.0763, 0.8008], ["O", 0.8248, 0.132, 0.9651], ["O", 0.2655, 0.1524, 0.8042], ["Si", 0.6675, 0.0733, 0.629], ["O", 0.9612, 0.5233, 0.6172], ["O", 0.2321, 0.3764, 0.6461], ["O", 0.4824, 0.1465, 0.7759], ["O", 0.608, 0.5006, 0.7374], ["O", 0.3526, 0.1109, 0.718], ["Hf", 0.7682, 0.2904, 0.8386], ["Si", 0.2168, 0.3234, 0.6772], ["O", 0.3371, 0.4481, 0.696], ["Si", 0.1304, 0.1184, 0.7855], ["O", 0.3332, 0.9793, 0.9212], ["Si", 0.968, 0.3472, 0.8946], ["O", 0.4813, 0.6079, 0.7685], ["O", 0.5128, 0.2903, 0.8236], ["O", 0.0062, 0.894, 0.8362], ["O", 0.7261, 0.0024, 0.6069], ["O", 0.9002, 0.1937, 0.9084], ["O", 0.2604, 0.8927, 0.757], ["O", 0.5191, 0.0621, 0.6991], ["O", 0.1545, 0.1734, 0.9153], ["O", 0.0742, 0.9472, 0.6424], ["Hf", 0.8002, 0.4739, 0.9384], ["O", 0.0494, 0.9486, 0.7835], ["Si", 0.8645, 0.4058, 0.6407], ["Si", 0.1634, 0.683, 0.9519], ["O", 0.0795, 0.6687, 0.7202], ["O", 0.62, 0.1598, 0.9107], ["O", 0.2796, 0.8407, 0.8725]]}, "structure_after_r2scan": {"lattice_angstrom": [[9.567, 5.524, 0.0], [-9.567, 5.524, 0.0], [0.0, 0.0, 48.65]], "sites_fractional": [["Ga", 0.9966, 0.5052, 0.5767], ["Ga", 0.1724, 0.8398, 0.5758], ["Ga", 0.0053, 0.0199, 0.5762], ["Ga", 0.1497, 0.3154, 0.5778], ["Ga", 0.328, 0.6657, 0.5761], ["Ga", 0.3326, 0.1651, 0.5764], ["Ga", 0.4986, 0.5047, 0.577], ["Ga", 0.6685, 0.8494, 0.5763], ["Ga", 0.5025, 0.0049, 0.5774], ["Ga", 0.6695, 0.3332, 0.5707], ["Ga", 0.8288, 0.6767, 0.5764], ["Ga", 0.8487, 0.1574, 0.5802], ["N", 0.1622, 0.6692, 0.5635], ["N", 0.3385, 0.0028, 0.563], ["N", 0.1769, 0.1708, 0.5611], ["N", 0.3233, 0.4924, 0.5647], ["N", 0.4961, 0.8353, 0.5639], ["N", 0.5015, 0.3354, 0.5647], ["N", 0.6624, 0.6751, 0.5638], ["N", 0.8341, 0.9965, 0.5605], ["N", 0.6759, 0.1684, 0.5642], ["N", 0.8311, 0.5077, 0.5635], ["N", 0.0042, 0.8441, 0.565], ["N", 0.9962, 0.3409, 0.5642], ["Ga", 0.166, 0.6668, 0.5234], ["Ga", 0.3343, 0.0004, 0.5232], ["Ga", 0.1676, 0.1673, 0.5224], ["Ga", 0.3305, 0.4977, 0.5243], ["Ga", 0.4998, 0.8336, 0.5237], ["Ga", 0.4982, 0.3333, 0.5233], ["Ga", 0.6662, 0.6687, 0.5237], ["Ga", 0.8335, 0.9997, 0.5222], ["Ga", 0.6687, 0.1649, 0.5236], ["Ga", 0.8347, 0.5023, 0.5228], ["Ga", 0.001, 0.8363, 0.5242], ["Ga", 0.9992, 0.3336, 0.5241], ["N", 0.0, 0.5, 0.5102], ["N", 0.1667, 0.8333, 0.5102], ["N", 0.0, 0.0, 0.5102], ["N", 0.1667, 0.3333, 0.5102], ["N", 0.3333, 0.6667, 0.5102], ["N", 0.3333, 0.1667, 0.5102], ["N", 0.5, 0.5, 0.5102], ["N", 0.6667, 0.8333, 0.5102], ["N", 0.5, 0.0, 0.5102], ["N", 0.6667, 0.3333, 0.5102], ["N", 0.8333, 0.6667, 0.5102], ["N", 0.8333, 0.1667, 0.5102], ["Ga", 0.0, 0.5, 0.47], ["Ga", 0.1667, 0.8333, 0.47], ["Ga", 0.0, 0.0, 0.47], ["Ga", 0.1667, 0.3333, 0.47], ["Ga", 0.3333, 0.6667, 0.47], ["Ga", 0.3333, 0.1667, 0.47], ["Ga", 0.5, 0.5, 0.47], ["Ga", 0.6667, 0.8333, 0.47], ["Ga", 0.5, 0.0, 0.47], ["Ga", 0.6667, 0.3333, 0.47], ["Ga", 0.8333, 0.6667, 0.47], ["Ga", 0.8333, 0.1667, 0.47], ["N", 0.1667, 0.6667, 0.4568], ["N", 0.3333, 1.0, 0.4568], ["N", 0.1667, 0.1667, 0.4568], ["N", 0.3333, 0.5, 0.4568], ["N", 0.5, 0.8333, 0.4568], ["N", 0.5, 0.3333, 0.4568], ["N", 0.6667, 0.6667, 0.4568], ["N", 0.8333, 1.0, 0.4568], ["N", 0.6667, 0.1667, 0.4568], ["N", 0.8333, 0.5, 0.4568], ["N", 0.0, 0.8333, 0.4568], ["N", 1.0, 0.3333, 0.4568], ["Ga", 0.1667, 0.6667, 0.4166], ["Ga", 0.3333, 1.0, 0.4166], ["Ga", 0.1667, 0.1667, 0.4166], ["Ga", 0.3333, 0.5, 0.4166], ["Ga", 0.5, 0.8333, 0.4166], ["Ga", 0.5, 0.3333, 0.4166], ["Ga", 0.6667, 0.6667, 0.4166], ["Ga", 0.8333, 1.0, 0.4166], ["Ga", 0.6667, 0.1667, 0.4166], ["Ga", 0.8333, 0.5, 0.4166], ["Ga", 0.0, 0.8333, 0.4166], ["Ga", 1.0, 0.3333, 0.4166], ["N", 0.0, 0.5, 0.4034], ["N", 0.1667, 0.8333, 0.4034], ["N", 0.0, 0.0, 0.4034], ["N", 0.1667, 0.3333, 0.4034], ["N", 0.3333, 0.6667, 0.4034], ["N", 0.3333, 0.1667, 0.4034], ["N", 0.5, 0.5, 0.4034], ["N", 0.6667, 0.8333, 0.4034], ["N", 0.5, 0.0, 0.4034], ["N", 0.6667, 0.3333, 0.4034], ["N", 0.8333, 0.6667, 0.4034], ["N", 0.8333, 0.1667, 0.4034], ["Ga", 0.0, 0.5, 0.3632], ["Ga", 0.1667, 0.8333, 0.3632], ["Ga", 0.0, 0.0, 0.3632], ["Ga", 0.1667, 0.3333, 0.3632], ["Ga", 0.3333, 0.6667, 0.3632], ["Ga", 0.3333, 0.1667, 0.3632], ["Ga", 0.5, 0.5, 0.3632], ["Ga", 0.6667, 0.8333, 0.3632], ["Ga", 0.5, 0.0, 0.3632], ["Ga", 0.6667, 0.3333, 0.3632], ["Ga", 0.8333, 0.6667, 0.3632], ["Ga", 0.8333, 0.1667, 0.3632], ["N", 0.1667, 0.6667, 0.35], ["N", 0.3333, 1.0, 0.35], ["N", 0.1667, 0.1667, 0.35], ["N", 0.3333, 0.5, 0.35], ["N", 0.5, 0.8333, 0.35], ["N", 0.5, 0.3333, 0.35], ["N", 0.6667, 0.6667, 0.35], ["N", 0.8333, 1.0, 0.35], ["N", 0.6667, 0.1667, 0.35], ["N", 0.8333, 0.5, 0.35], ["N", 0.0, 0.8333, 0.35], ["N", 1.0, 0.3333, 0.35], ["H", 0.3333, 1.0, 0.3291], ["H", 0.1667, 0.1667, 0.3291], ["H", 0.3333, 0.5, 0.3291], ["H", 0.5, 0.8333, 0.3291], ["H", 0.6667, 0.6667, 0.3291], ["H", 0.6667, 0.1667, 0.3291], ["H", 0.8333, 0.5, 0.3291], ["H", 0.0, 0.8333, 0.3291], ["H", 1.0, 0.3333, 0.3291], ["Ga", 0.0023, 0.5016, 0.0006], ["Ga", 0.1666, 0.832, 0.0013], ["Ga", 0.0017, 0.9974, 0.9996], ["Ga", 0.1643, 0.3333, 0.999], ["Ga", 0.33, 0.6638, 0.9999], ["Ga", 0.3347, 0.1647, 0.9991], ["Ga", 0.5012, 0.502, 0.9968], ["Ga", 0.6683, 0.8321, 0.006], ["Ga", 0.5014, 0.9958, 0.0023], ["Ga", 0.6685, 0.3294, 0.0011], ["Ga", 0.8353, 0.6628, 0.9977], ["Ga", 0.8314, 0.1644, 0.0013], ["N", 0.1664, 0.6667, 0.0148], ["N", 0.3338, 0.9988, 0.0137], ["N", 0.1685, 0.1657, 0.0124], ["N", 0.3345, 0.4986, 0.012], ["N", 0.4992, 0.8272, 0.014], ["N", 0.5007, 0.3344, 0.0115], ["N", 0.669, 0.6644, 0.0124], ["N", 0.8365, 0.9969, 0.0142], ["N", 0.6664, 0.164, 0.0149], ["N", 0.8333, 0.4974, 0.0134], ["N", 0.9981, 0.8306, 0.0128], ["N", 0.9988, 0.334, 0.0136], ["Ga", 0.1663, 0.6665, 0.0539], ["Ga", 0.3328, 0.0001, 0.0535], ["Ga", 0.1673, 0.167, 0.0527], ["Ga", 0.3335, 0.4995, 0.0524], ["Ga", 0.4985, 0.8321, 0.0542], ["Ga", 0.4997, 0.3336, 0.0524], ["Ga", 0.6671, 0.6643, 0.0532], ["Ga", 0.8353, 0.0008, 0.0542], ["Ga", 0.6671, 0.1671, 0.0541], ["Ga", 0.8338, 0.4999, 0.0531], ["Ga", 0.9991, 0.8326, 0.0529], ["Ga", 0.0004, 0.3343, 0.0532], ["N", 0.0, 0.5, 0.0665], ["N", 0.1667, 0.8333, 0.0665], ["N", 0.0, 0.0, 0.0665], ["N", 0.1667, 0.3333, 0.0665], ["N", 0.3333, 0.6667, 0.0665], ["N", 0.3333, 0.1667, 0.0665], ["N", 0.5, 0.5, 0.0665], ["N", 0.6667, 0.8333, 0.0665], ["N", 0.5, 0.0, 0.0665], ["N", 0.6667, 0.3333, 0.0665], ["N", 0.8333, 0.6667, 0.0665], ["N", 0.8333, 0.1667, 0.0665], ["Ga", 0.0, 0.5, 0.1068], ["Ga", 0.1667, 0.8333, 0.1068], ["Ga", 0.0, 0.0, 0.1068], ["Ga", 0.1667, 0.3333, 0.1068], ["Ga", 0.3333, 0.6667, 0.1068], ["Ga", 0.3333, 0.1667, 0.1068], ["Ga", 0.5, 0.5, 0.1068], ["Ga", 0.6667, 0.8333, 0.1068], ["Ga", 0.5, 0.0, 0.1068], ["Ga", 0.6667, 0.3333, 0.1068], ["Ga", 0.8333, 0.6667, 0.1068], ["Ga", 0.8333, 0.1667, 0.1068], ["N", 0.1667, 0.6667, 0.1199], ["N", 0.3333, 1.0, 0.1199], ["N", 0.1667, 0.1667, 0.1199], ["N", 0.3333, 0.5, 0.1199], ["N", 0.5, 0.8333, 0.1199], ["N", 0.5, 0.3333, 0.1199], ["N", 0.6667, 0.6667, 0.1199], ["N", 0.8333, 1.0, 0.1199], ["N", 0.6667, 0.1667, 0.1199], ["N", 0.8333, 0.5, 0.1199], ["N", 0.0, 0.8333, 0.1199], ["N", 1.0, 0.3333, 0.1199], ["Ga", 0.1667, 0.6667, 0.1602], ["Ga", 0.3333, 1.0, 0.1602], ["Ga", 0.1667, 0.1667, 0.1602], ["Ga", 0.3333, 0.5, 0.1602], ["Ga", 0.5, 0.8333, 0.1602], ["Ga", 0.5, 0.3333, 0.1602], ["Ga", 0.6667, 0.6667, 0.1602], ["Ga", 0.8333, 1.0, 0.1602], ["Ga", 0.6667, 0.1667, 0.1602], ["Ga", 0.8333, 0.5, 0.1602], ["Ga", 0.0, 0.8333, 0.1602], ["Ga", 1.0, 0.3333, 0.1602], ["N", 0.0, 0.5, 0.1733], ["N", 0.1667, 0.8333, 0.1733], ["N", 0.0, 0.0, 0.1733], ["N", 0.1667, 0.3333, 0.1733], ["N", 0.3333, 0.6667, 0.1733], ["N", 0.3333, 0.1667, 0.1733], ["N", 0.5, 0.5, 0.1733], ["N", 0.6667, 0.8333, 0.1733], ["N", 0.5, 0.0, 0.1733], ["N", 0.6667, 0.3333, 0.1733], ["N", 0.8333, 0.6667, 0.1733], ["N", 0.8333, 0.1667, 0.1733], ["Ga", 0.0, 0.5, 0.2135], ["Ga", 0.1667, 0.8333, 0.2135], ["Ga", 0.0, 0.0, 0.2135], ["Ga", 0.1667, 0.3333, 0.2135], ["Ga", 0.3333, 0.6667, 0.2135], ["Ga", 0.3333, 0.1667, 0.2135], ["Ga", 0.5, 0.5, 0.2135], ["Ga", 0.6667, 0.8333, 0.2135], ["Ga", 0.5, 0.0, 0.2135], ["Ga", 0.6667, 0.3333, 0.2135], ["Ga", 0.8333, 0.6667, 0.2135], ["Ga", 0.8333, 0.1667, 0.2135], ["N", 0.1667, 0.6667, 0.2267], ["N", 0.3333, 1.0, 0.2267], ["N", 0.1667, 0.1667, 0.2267], ["N", 0.3333, 0.5, 0.2267], ["N", 0.5, 0.8333, 0.2267], ["N", 0.5, 0.3333, 0.2267], ["N", 0.6667, 0.6667, 0.2267], ["N", 0.8333, 1.0, 0.2267], ["N", 0.6667, 0.1667, 0.2267], ["N", 0.8333, 0.5, 0.2267], ["N", 0.0, 0.8333, 0.2267], ["N", 1.0, 0.3333, 0.2267], ["H", 0.3333, 1.0, 0.2477], ["H", 0.1667, 0.1667, 0.2477], ["H", 0.3333, 0.5, 0.2477], ["H", 0.5, 0.8333, 0.2477], ["H", 0.6667, 0.6667, 0.2477], ["H", 0.6667, 0.1667, 0.2477], ["H", 0.8333, 0.5, 0.2477], ["H", 0.0, 0.8333, 0.2477], ["H", 1.0, 0.3333, 0.2477], ["O", 0.4494, 0.7673, 0.7568], ["O", 0.1503, 0.161, 0.7492], ["O", 0.4966, 0.2867, 0.6676], ["O", 0.521, 0.76, 0.8689], ["Hf", 0.4463, 0.8609, 0.8503], ["O", 0.3193, 0.6627, 0.6131], ["O", 0.0173, 0.002, 0.9609], ["O", 0.7818, 0.1481, 0.8146], ["O", 0.8293, 0.6548, 0.7215], ["O", 0.1771, 0.6928, 0.9186], ["O", 0.5208, 0.9933, 0.9657], ["Si", 0.9792, 0.733, 0.7056], ["Si", 0.04, 0.8274, 0.7983], ["O", 0.5205, 0.5386, 0.9604], ["Si", 0.5015, 0.585, 0.6866], ["O", 0.187, 0.8447, 0.6148], ["Hf", 0.51, 0.1232, 0.943], ["Si", 0.9743, 0.33, 0.6895], ["O", 0.0016, 0.1364, 0.7951], ["Hf", 0.1702, 0.0064, 0.9359], ["O", 0.6727, 0.4603, 0.7853], ["Si", 0.6494, 0.4212, 0.6718], ["O", 0.6995, 0.8189, 0.7379], ["O", 0.4048, 0.3408, 0.7762], ["Hf", 0.9862, 0.1624, 0.9431], ["O", 0.7892, 0.2345, 0.6245], ["O", 0.6576, 0.3229, 0.8666], ["O", 0.0423, 0.4231, 0.7163], ["O", 0.4174, 0.1683, 0.884], ["O", 0.5782, 0.0712, 0.8572], ["O", 0.7482, 0.431, 0.6458], ["O", 0.5545, 0.5374, 0.8644], ["O", 0.3195, 0.0113, 0.6592], ["O", 0.8356, 0.4595, 0.8225], ["O", 0.7403, 0.6482, 0.8219], ["O", 0.9141, 0.4305, 0.9116], ["O", 0.6233, 0.5502, 0.6778], ["Si", 0.5376, 0.5219, 0.9279], ["Si", 0.8212, 0.8083, 0.8331], ["O", 0.1568, 0.8199, 0.9629], ["O", 0.7798, 0.9078, 0.8149], ["Si", 0.0299, 0.5324, 0.7375], ["O", 0.7711, 0.0408, 0.7673], ["O", 0.6411, 0.0078, 0.7201], ["Hf", 0.459, 0.3348, 0.8597], ["O", 0.3931, 0.7869, 0.8139], ["O", 0.3842, 0.4168, 0.9149], ["O", 0.504, 0.6938, 0.6645], ["Si", 0.7973, 0.5592, 0.8055], ["Si", 0.2361, 0.3192, 0.8998], ["O", 0.007, 0.1627, 0.5997], ["O", 0.3441, 0.1402, 0.9609], ["O", 0.6756, 0.3076, 0.963], ["O", 0.8613, 0.4568, 0.7445], ["O", 0.9368, 0.3301, 0.8639], ["Si", 0.6566, 0.0861, 0.6903], ["Si", 0.7634, 0.9838, 0.7366], ["Hf", 0.9861, 0.7297, 0.6351], ["Si", 0.615, 0.6906, 0.8777], ["Hf", 0.4426, 0.0542, 0.738], ["Si", 0.2244, 0.9941, 0.6322], ["O", 0.5183, 0.0456, 0.6145], ["O", 0.7715, 0.7979, 0.8648], ["O", 0.0494, 0.8987, 0.7082], ["Hf", 0.0984, 0.0903, 0.7122], ["O", 0.2347, 0.1743, 0.6756], ["O", 0.1321, 0.3185, 0.9627], ["O", 0.8305, 0.6315, 0.9612], ["Hf", 0.3807, 0.5617, 0.6352], ["O", 0.2893, 0.1281, 0.6128], ["O", 0.2697, 0.2977, 0.8686], ["O", 0.9788, 0.414, 0.6617], ["O", 0.1308, 0.5711, 0.7635], ["Hf", 0.2841, 0.7525, 0.7787], ["Si", 0.7555, 0.4886, 0.7268], ["Si", 0.3946, 0.211, 0.7938], ["O", 0.9041, 0.0515, 0.719], ["O", 0.1899, 0.8407, 0.7995], ["Si", 0.2248, 0.8381, 0.9021], ["O", 0.1391, 0.3917, 0.9014], ["Si", 0.3847, 0.1385, 0.6816], ["O", 0.0734, 0.2582, 0.684], ["O", 0.0984, 0.8726, 0.9049], ["O", 0.5025, 0.5252, 0.6137], ["O", 0.7313, 0.4057, 0.6978], ["Si", 0.5544, 0.4634, 0.767], ["O", 0.4827, 0.6139, 0.7178], ["O", 0.2978, 0.676, 0.964], ["O", 0.8296, 0.6923, 0.6134], ["O", 0.6093, 0.6713, 0.9111], ["O", 0.8123, 0.2161, 0.6923], ["O", 0.932, 0.6687, 0.7883], ["O", 0.9539, 0.6841, 0.6737], ["O", 0.6452, 0.0203, 0.6601], ["Si", 0.541, 0.7042, 0.746], ["O", 0.0176, 0.5397, 0.9625], ["Si", 0.5632, 0.1696, 0.8812], ["O", 0.6341, 0.4514, 0.9211], ["Si", 0.8327, 0.0558, 0.7986], ["O", 0.8292, 0.1272, 0.9657], ["O", 0.2295, 0.1179, 0.799], ["Si", 0.6592, 0.0634, 0.6278], ["O", 0.9666, 0.5177, 0.6153], ["O", 0.2143, 0.3586, 0.6355], ["O", 0.4633, 0.1417, 0.7738], ["O", 0.5958, 0.4306, 0.7367], ["O", 0.3291, 0.1146, 0.7141], ["Hf", 0.7814, 0.2847, 0.8405], ["Si", 0.2174, 0.3054, 0.6658], ["O", 0.348, 0.4467, 0.6787], ["Si", 0.1011, 0.0909, 0.7793], ["O", 0.3368, 0.9695, 0.922], ["Si", 0.971, 0.338, 0.8965], ["O", 0.5503, 0.6048, 0.7691], ["O", 0.4688, 0.261, 0.8232], ["O", 0.9862, 0.8597, 0.8276], ["O", 0.714, 0.9833, 0.6076], ["O", 0.9005, 0.1823, 0.9092], ["O", 0.2971, 0.8822, 0.7476], ["O", 0.522, 0.1071, 0.6948], ["O", 0.1589, 0.1666, 0.917], ["O", 0.0625, 0.9335, 0.6414], ["Hf", 0.8047, 0.4728, 0.9389], ["O", 0.02, 0.9226, 0.7749], ["Si", 0.8695, 0.3941, 0.6374], ["Si", 0.1646, 0.6787, 0.9517], ["O", 0.071, 0.6711, 0.7192], ["O", 0.6238, 0.1543, 0.9099], ["O", 0.288, 0.8347, 0.8727]]}, "definitions": "The barrier for holes is the channel's valence edge less the insulator's, and that for electrons is the insulator's conduction edge less the channel's. By our own rule, the glass's valence edge passes over one filled level for every 20 anions, which in oxides usually puts it 0.2 to 0.7 eV under the highest, and with nitrogen can put it further. Its conduction edge passes over up to as many empty levels that are spread over fewer than ten atoms.", "notes_on_the_results": {"known_limit": "Against 12 measured cases on GaN and SiC, ten of this method's conduction edges were within about 0.8 eV, as often high as low. MgO's was about 3 eV too low, and that of an oxide of Al and Ti 1.5 eV too high. So a change in the barrier for electrons between insulators was no better than predicting none. "}, "run_times": ["r²SCAN and HSE06 on the channel's crystal (4 atoms): 11 s on 16 vCPUs (Intel Xeon).", "melt, quench and vibrations of the glass with PET-MAD, 6 runs (111 atoms): 2,100 to 2,562 s each on 4 vCPUs (AMD EPYC).", "r²SCAN relaxation of the glass in the DFT code, 6 runs (111 atoms): 136 to 384 s each on 16 vCPUs (AMD EPYC, Intel Xeon).", "levels of the glass in the DFT code, once with HSE06 and twice with dielectric-dependent PBE0, 6 runs (111 atoms): 381 to 595 s each on 16 vCPUs (AMD EPYC, Intel Xeon).", "melt and quench of the insulator on the channel with PET-MAD, 10 runs (297 atoms): 703 to 1,660 s each on 16 vCPUs (AMD EPYC, Intel Xeon).", "r²SCAN relaxation of the stack in the DFT code, 10 runs (387 atoms): 395 to 1,138 s each on 16 vCPUs (AMD EPYC, Intel Xeon)."]}